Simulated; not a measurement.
{"formula": "GdAg2", "space_group": "I4/mmm", "property": "the formation energy and the cohesive energy", "method": {"name": "the RPA on formation and cohesion, starting from the crystal as relaxed in r²SCAN", "program": "VASP 6.6.1", "as_run": ["VASP calculated the energy by the RPA, with exact exchange, on r²SCAN's orbitals, for the structure that r²SCAN relaxed, and moved no atom."], "by_quantity": ["formation energy: RPA"], "in_general": "Exact exchange plus correlation in the random-phase approximation (RPA), on r²SCAN's orbitals, for the relaxed crystal, its elements and most free atoms, without vibrations. It takes metals and magnets. In our tests it missed 41 measured formation enthalpies by 0.05 eV per atom on average, and r²SCAN by 0.07. Twelve light insulators' cohesive energies were 0.1 to 0.4 eV per atom below the measurements in Goldzak et al. (2022). VASP gives the exchange and correlation energies. In a second check, our DFT code repeats them for the crystal and most elements, but no free atom. Our own scripts combine and extrapolate runs with several cutoffs, k-meshes, boxes and frozen cores.", "caveats": ["In our two tests on magnetic alloys the RPA was no surer than r²SCAN: both came within 0.02 eV per atom of CoPt's measured formation enthalpy, and bound FePt about 0.1 too strongly.", "The error is judged from the changes with the k-mesh and from tests against a second program. It leaves out the RPA's own error.", "The RPA's orbitals, r²SCAN's and not PBEsol's, were chosen here partly because they matched measured energies and volumes slightly better, in tests that may have included this crystal."]}, "notes": ["VASP calculated the energy by the RPA, with exact exchange, on r²SCAN's orbitals, for the structure that r²SCAN relaxed, and moved no atom.", "In our two tests on magnetic alloys the RPA was no surer than r²SCAN: both came within 0.02 eV per atom of CoPt's measured formation enthalpy, and bound FePt about 0.1 too strongly.", "The error is judged from the changes with the k-mesh and from tests against a second program. It leaves out the RPA's own error. The calculations went as far as 64 k-points for GdAg₂."], "caution": "Some of these results are doubtful; see the notes after them.", "values": {"formation_energy_by_the_RPA_in_eV_per_atom": -0.28, "cohesive_energy_by_the_RPA_in_eV_per_atom": null}, "structure": {"cell": {"a": 3.747, "c": 9.299}, "sites": [["Gd", "2a", 0, 0, 0], ["Ag", "4e", 0, 0, 0.328]], "relaxed_in": "r²SCAN", "starting_structure": "a measured one from the Crystallography Open Database"}, "notes_on_the_results": {"notes": ["Formation energy by the RPA: −0.28 ± 0.05 eV per atom, from ferromagnetic hcp Gd (space group P6_3/mmc) and fcc Ag (space group Fm-3m), whose energies were found beforehand. VASP has no atomic dataset made for the empty states of Eu, Gd or Yb, and the error has a rough allowance for that. In our tests on four of their compounds, none with trivalent Eu or Yb, two programs' RPA formation energies differed by up to 0.05 eV per atom. Solid Gd and Ag are as r²SCAN+rVV10 relaxed them.", "r²SCAN itself gives a formation energy of −0.249 eV per atom.", "There is no cohesive energy by the RPA, since this set-up has no energy for a free atom of Gd. r²SCAN itself gives a cohesive energy of 3.50 eV per atom.", "GdAg₂ was run with spin, in the magnetic order that it was relaxed in, and r²SCAN's orbitals give it up to 6.6 μB on an atom."], "on_the_method": {"caveats": ["VASP has no atomic dataset made for the empty states of Eu, Gd or Yb, and the error has a rough allowance for that. In our tests on four of their compounds, none with trivalent Eu or Yb, two programs' RPA formation energies differed by up to 0.05 eV per atom."], "uncertainty_of_the_calculation": {"formation energy": "0.05 eV per atom"}}}, "run_times": {"this_calculation": ["Choice of k-meshes: 1 s on 4 vCPUs (Intel Xeon).", "VASP, r²SCAN ground state, 2 runs (6 atoms, spin-polarised): 69 s (12 k-points) and 18 min (12×12×12 k-mesh) on 16 vCPUs (AMD EPYC).", "VASP, RPA@r²SCAN total energy with its ground state (6 atoms, 12 k-points, 540 eV cutoff, all bands, 360 eV response cutoff, spin-polarised): 4.2 h on 32 vCPUs (Intel Xeon).", "VASP, RPA@r²SCAN total energy at reduced cutoffs with its ground state (6 atoms, 12 k-points, 400 eV cutoff, bands to 179 eV, 122 eV response cutoff, spin-polarised): 5.3 min on 16 vCPUs (AMD EPYC).", "VASP, RPA@r²SCAN total energy at reduced cutoffs with its ground state, 2 runs (6 atoms, 400 eV cutoff, bands to 179 eV, 122 eV response cutoff, spin-polarised): 17 min (36 k-points) and 49 min (4×4×4 k-mesh) on 32 vCPUs (AMD EPYC).", "Together these used 175 vCPU-hours."]}}